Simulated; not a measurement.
{"series": "on several surfaces: H₂ dissociates at a bond to H", "what_changes": "the surface", "about": "These values are gathered from the members' own records, and the series may have further members that aren't given here. A pair of members is compared in the methods that have both. The methods disagree on it if two put it in opposite orders, each by more than any stated margin, and it's otherwise too close to tell if one is within that margin. Signs are counted likewise. A percentage is null where the mean size is within the margin. Agreement between methods doesn't show that they're right.", "quantities": [{"quantity": "the barrier from the lowest earlier minimum on the surface to the saddle, in eV", "methods_and_checks": [{"for": ["Mo(110), with half a layer of O in threefold hollows (2×1)", "Ru(0001), with a quarter layer of O in hcp hollows (2×2)", "W(110), with half a layer of O in threefold hollows (2×1)", "bare Ag(111)", "bare Al(111)", "bare Au(111)", "bare Cu(100)", "bare Cu(110)", "bare Cu(111)", "bare Ir(111)", "bare Mo(110)", "bare Nb(110)", "bare Pt(111)", "bare Re(0001)", "bare Rh(111)", "bare Ru(0001)", "bare TiN(100)", "bare W(110)", "bare cubic TaN(100), distorted"], "about": "Plane-wave PAW DFT on slabs in the DFT code, with no zero-point terms. A learned potential proposed the structures, r²SCAN+rVV10 converged them, and any other method is a single point on those. This sort of step missed our check against measurements. Against 10 barriers from the gas to the dissociation of H₂, CH₄ and NH₃ on elemental metals, derived from experiments, r²SCAN+rVV10 was off by 0.34 eV on average (55% of their mean size), and too low in 9. Of 24 differences over 0.3 eV between those cases, r²SCAN+rVV10 had the right sign in 24, and was off by 0.26 eV (35%) on average. Most of the references are for a rigid face, where ours relaxes. That of H₂ on Ru is on the way in from the gas, where ours is a later saddle. No precursor was checked. RPBE has no dispersion term, so can put a state that dispersion binds, as it does a large adsorbed molecule, far too high. The methods' agreement is therefore also counted without it."}, {"for": ["bare AlN(10-10)", "bare GaAs(110)", "bare GaN(10-10)", "bare Ge(100), with buckled dimers (p(2×2))", "bare InAs(110)", "bare InP(110)", "bare MgO(100)", "bare monoclinic WO₃(001)", "bare rutile TiO₂(110)", "bare α-Al₂O₃(0001)", "bare β-Ga₂O₃(010)"], "about": "Plane-wave PAW DFT on slabs in the DFT code, with no zero-point terms. A learned potential proposed the structures, r²SCAN+rVV10 converged them, and any other method is a single point on those. This sort of step missed our check against measurements. Against 2 measured activation energies of water's and methanol's sticking on Si(001), with zero-point terms added, r²SCAN+rVV10 was off by 0.45 eV on average (123% of their mean size), and too low in each. On the same structures the error was 0.27 eV (74%) in HSE06-D3(BJ), 0.33 eV (92%) in rev-vdW-DF2, 0.15 eV (40%) in RPBE. An apparent activation energy of sticking is only a rough measure of the saddle's energy from the gas. No precursor was checked. RPBE has no dispersion term, so can put a state that dispersion binds, as it does a large adsorbed molecule, far too high. The methods' agreement is therefore also counted without it."}, {"for": ["bare Co(0001)", "bare Ni(111)", "bare Pd(111)", "bare RuO₂(110)", "bare Ti(0001)"], "about": "Plane-wave PAW DFT on slabs in the DFT code, with no zero-point terms. A learned potential proposed the structures, r²SCAN+rVV10 converged them, and any other method is a single point on those. This sort of step missed our check against measurements. Against 10 barriers from the gas to the dissociation of H₂, CH₄ and NH₃ on elemental metals, derived from experiments, r²SCAN+rVV10 was off by 0.34 eV on average (55% of their mean size), and too low in 9. Of 24 differences over 0.3 eV between those cases, r²SCAN+rVV10 had the right sign in 24, and was off by 0.26 eV (35%) on average. Most of the references are for a rigid face, where ours relaxes. That of H₂ on Ru is on the way in from the gas, where ours is a later saddle. No precursor was checked. The methods' agreement is therefore also counted without them."}], "members": [{"member": "Mo(110), with half a layer of O in threefold hollows (2×1)", "r²SCAN+rVV10": 0.01, "rev-vdW-DF2": 0.04, "RPBE": 0.05}, {"member": "Ru(0001), with a quarter layer of O in hcp hollows (2×2)", "r²SCAN+rVV10": 0.09, "rev-vdW-DF2": 0.1, "RPBE": 0.12}, {"member": "W(110), with half a layer of O in threefold hollows (2×1)", "note": "Its own record lists a doubt.", "r²SCAN+rVV10": 0.06, "rev-vdW-DF2": 0.11, "RPBE": 0.22}, {"member": "bare Ag(111)", "r²SCAN+rVV10": 1.1, "rev-vdW-DF2": 1.19, "RPBE": 1.43}, {"member": "bare Al(111)", "r²SCAN+rVV10": 1.01, "rev-vdW-DF2": 1.06, "RPBE": 1.2}, {"member": "bare AlN(10-10)", "r²SCAN+rVV10": 0.02, "HSE06-D3(BJ)": 0.03, "rev-vdW-DF2": 0.02, "RPBE": 0.05, "ωB97M-V": 0.12}, {"member": "bare Au(111)", "r²SCAN+rVV10": 0.84, "rev-vdW-DF2": 0.95, "RPBE": 1.18}, {"member": "bare Co(0001)", "r²SCAN+rVV10": 0.06, "rev-vdW-DF2": 0.06, "RPBE": 0.08}, {"member": "bare Cu(100)", "r²SCAN+rVV10": 0.32, "RPBE": 0.43}, {"member": "bare Cu(110)", "rev-vdW-DF2": 0.52, "RPBE": 0.55}, {"member": "bare Cu(111)", "r²SCAN+rVV10": 0.37, "rev-vdW-DF2": 0.56, "RPBE": 0.76}, {"member": "bare GaAs(110)", "r²SCAN+rVV10": 1.28, "HSE06-D3(BJ)": 1.34, "rev-vdW-DF2": 1.33, "RPBE": 1.38, "ωB97M-V": 1.52}, {"member": "bare GaN(10-10)", "r²SCAN+rVV10": 0.1, "HSE06-D3(BJ)": 0.11, "rev-vdW-DF2": 0.1, "RPBE": 0.16, "ωB97M-V": 0.24}, {"member": "bare Ge(100), with buckled dimers (p(2×2))", "r²SCAN+rVV10": 0.58, "HSE06-D3(BJ)": 0.75, "rev-vdW-DF2": 0.68, "RPBE": 0.79}, {"member": "bare InAs(110)", "r²SCAN+rVV10": 1.49, "HSE06-D3(BJ)": 1.55, "rev-vdW-DF2": 1.5, "RPBE": 1.55, "ωB97M-V": 1.73}, {"member": "bare InP(110)", "r²SCAN+rVV10": 1.46, "HSE06-D3(BJ)": 1.51, "rev-vdW-DF2": 1.48, "RPBE": 1.52, "ωB97M-V": 1.7}, {"member": "bare Ir(111)", "note": "A path with no barrier was found."}, {"member": "bare MgO(100)", "note": "No stable product was found."}, {"member": "bare Mo(110)", "r²SCAN+rVV10": 0.04, "rev-vdW-DF2": 0.06, "RPBE": 0.06}, {"member": "bare Nb(110)", "note": "Only a later part of the step has a saddle."}, {"member": "bare Ni(111)", "r²SCAN+rVV10": 0.06, "rev-vdW-DF2": 0.07, "RPBE": 0.09}, {"member": "bare Pd(111)", "note": "Its own record lists a doubt.", "r²SCAN+rVV10": 0.04, "rev-vdW-DF2": 0.03, "RPBE": 0.05}, {"member": "bare Pt(111)", "note": "A path with no barrier was found."}, {"member": "bare Re(0001)", "r²SCAN+rVV10": 0.06, "rev-vdW-DF2": 0.08, "RPBE": 0.07}, {"member": "bare Rh(111)", "note": "Its own record lists a doubt.", "r²SCAN+rVV10": 0.01, "rev-vdW-DF2": 0.02, "RPBE": 0.02}, {"member": "bare Ru(0001)", "r²SCAN+rVV10": 0.02, "rev-vdW-DF2": 0.03, "RPBE": 0.03}, {"member": "bare RuO₂(110)", "note": "Its own record lists a doubt.", "r²SCAN+rVV10": 0.38, "RPBE": 0.4}, {"member": "bare Ti(0001)", "note": "A path with no barrier was found."}, {"member": "bare TiN(100)", "note": "The program warned of one of its states in RPBE.", "r²SCAN+rVV10": 0.86, "rev-vdW-DF2": 0.89, "RPBE": 0.94}, {"member": "bare W(110)", "r²SCAN+rVV10": 0.04, "rev-vdW-DF2": 0.06, "RPBE": 0.05}, {"member": "bare cubic TaN(100), distorted", "note": "Its own record lists a doubt.", "r²SCAN+rVV10": 0.32, "rev-vdW-DF2": 0.38, "RPBE": 0.38}, {"member": "bare monoclinic WO₃(001)", "note": "Its own record lists a doubt.", "r²SCAN+rVV10": 1.0, "HSE06-D3(BJ)": 1.18, "rev-vdW-DF2": 1.02, "RPBE": 1.32, "ωB97M-V": 1.25}, {"member": "bare rutile TiO₂(110)", "note": "Its own record lists a doubt.", "r²SCAN+rVV10": 0.8, "HSE06-D3(BJ)": 0.8, "rev-vdW-DF2": 0.83, "RPBE": 1.0, "ωB97M-V": 0.97}, {"member": "bare α-Al₂O₃(0001)", "r²SCAN+rVV10": 0.72, "HSE06-D3(BJ)": 0.76, "rev-vdW-DF2": 0.71, "RPBE": 0.76, "ωB97M-V": 0.87}, {"member": "bare β-Ga₂O₃(010)", "note": "Its own record lists a doubt. ", "r²SCAN+rVV10": 0.05, "HSE06-D3(BJ)": 0.06, "rev-vdW-DF2": 0.06, "RPBE": 0.1, "ωB97M-V": 0.14}]}, {"quantity": "the largest rise on the whole way from the reactants to the products, any desorption included, in eV", "methods_and_checks": [{"for": ["Mo(110), with half a layer of O in threefold hollows (2×1)", "Ru(0001), with a quarter layer of O in hcp hollows (2×2)", "W(110), with half a layer of O in threefold hollows (2×1)", "bare Ag(111)", "bare Al(111)", "bare Au(111)", "bare Cu(100)", "bare Cu(110)", "bare Cu(111)", "bare Ir(111)", "bare Mo(110)", "bare Nb(110)", "bare Pt(111)", "bare Re(0001)", "bare Rh(111)", "bare Ru(0001)", "bare TiN(100)", "bare W(110)", "bare cubic TaN(100), distorted"], "about": "Plane-wave PAW DFT on slabs in the DFT code, with no zero-point terms. A learned potential proposed the structures, r²SCAN+rVV10 converged them, and any other method is a single point on those. This sort of step missed our check against measurements. Against 10 barriers from the gas to the dissociation of H₂, CH₄ and NH₃ on elemental metals, derived from experiments, r²SCAN+rVV10 was off by 0.34 eV on average (55% of their mean size), and too low in 9. Of 24 differences over 0.3 eV between those cases, r²SCAN+rVV10 had the right sign in 24, and was off by 0.26 eV (35%) on average. Most of the references are for a rigid face, where ours relaxes. That of H₂ on Ru is on the way in from the gas, where ours is a later saddle. No precursor was checked. RPBE has no dispersion term, so can put a state that dispersion binds, as it does a large adsorbed molecule, far too high. The methods' agreement is therefore also counted without it."}, {"for": ["bare AlN(10-10)", "bare GaAs(110)", "bare GaN(10-10)", "bare Ge(100), with buckled dimers (p(2×2))", "bare InAs(110)", "bare InP(110)", "bare MgO(100)", "bare monoclinic WO₃(001)", "bare rutile TiO₂(110)", "bare α-Al₂O₃(0001)", "bare β-Ga₂O₃(010)"], "about": "Plane-wave PAW DFT on slabs in the DFT code, with no zero-point terms. A learned potential proposed the structures, r²SCAN+rVV10 converged them, and any other method is a single point on those. This sort of step missed our check against measurements. Against 2 measured activation energies of water's and methanol's sticking on Si(001), with zero-point terms added, r²SCAN+rVV10 was off by 0.45 eV on average (123% of their mean size), and too low in each. On the same structures the error was 0.27 eV (74%) in HSE06-D3(BJ), 0.33 eV (92%) in rev-vdW-DF2, 0.15 eV (40%) in RPBE. An apparent activation energy of sticking is only a rough measure of the saddle's energy from the gas. No precursor was checked. RPBE has no dispersion term, so can put a state that dispersion binds, as it does a large adsorbed molecule, far too high. The methods' agreement is therefore also counted without it."}, {"for": ["bare Co(0001)", "bare Ni(111)", "bare Pd(111)", "bare RuO₂(110)", "bare Ti(0001)"], "about": "Plane-wave PAW DFT on slabs in the DFT code, with no zero-point terms. A learned potential proposed the structures, r²SCAN+rVV10 converged them, and any other method is a single point on those. This sort of step missed our check against measurements. Against 10 barriers from the gas to the dissociation of H₂, CH₄ and NH₃ on elemental metals, derived from experiments, r²SCAN+rVV10 was off by 0.34 eV on average (55% of their mean size), and too low in 9. Of 24 differences over 0.3 eV between those cases, r²SCAN+rVV10 had the right sign in 24, and was off by 0.26 eV (35%) on average. Most of the references are for a rigid face, where ours relaxes. That of H₂ on Ru is on the way in from the gas, where ours is a later saddle. No precursor was checked. The methods' agreement is therefore also counted without them."}], "members": [{"member": "Mo(110), with half a layer of O in threefold hollows (2×1)", "r²SCAN+rVV10": 0.01, "rev-vdW-DF2": 0.04, "RPBE": 0.27}, {"member": "Ru(0001), with a quarter layer of O in hcp hollows (2×2)", "r²SCAN+rVV10": 0.09, "rev-vdW-DF2": 0.1, "RPBE": 0.12}, {"member": "W(110), with half a layer of O in threefold hollows (2×1)", "note": "Its own record lists a doubt.", "r²SCAN+rVV10": 0.06, "rev-vdW-DF2": 0.11, "RPBE": 0.25}, {"member": "bare Ag(111)", "r²SCAN+rVV10": 1.1, "rev-vdW-DF2": 1.19, "RPBE": 1.48}, {"member": "bare Al(111)", "r²SCAN+rVV10": 1.01, "rev-vdW-DF2": 1.06, "RPBE": 1.2}, {"member": "bare AlN(10-10)", "r²SCAN+rVV10": 0.02, "HSE06-D3(BJ)": 0.03, "rev-vdW-DF2": 0.02, "RPBE": 0.05, "ωB97M-V": 0.12}, {"member": "bare Au(111)", "r²SCAN+rVV10": 0.84, "rev-vdW-DF2": 0.95, "RPBE": 1.22}, {"member": "bare Co(0001)", "r²SCAN+rVV10": 0.06, "rev-vdW-DF2": 0.06, "RPBE": 0.08}, {"member": "bare Cu(100)", "r²SCAN+rVV10": 0.32, "rev-vdW-DF2": 0.44}, {"member": "bare Cu(110)", "rev-vdW-DF2": 0.52, "RPBE": 0.74}, {"member": "bare Cu(111)", "r²SCAN+rVV10": 0.37, "rev-vdW-DF2": 0.56, "RPBE": 0.79}, {"member": "bare GaAs(110)", "r²SCAN+rVV10": 1.28, "HSE06-D3(BJ)": 1.34, "rev-vdW-DF2": 1.33, "RPBE": 1.45, "ωB97M-V": 1.52}, {"member": "bare GaN(10-10)", "r²SCAN+rVV10": 0.1, "HSE06-D3(BJ)": 0.11, "rev-vdW-DF2": 0.1, "RPBE": 0.19, "ωB97M-V": 0.24}, {"member": "bare Ge(100), with buckled dimers (p(2×2))", "r²SCAN+rVV10": 0.58, "HSE06-D3(BJ)": 0.75, "rev-vdW-DF2": 0.68, "RPBE": 0.83}, {"member": "bare InAs(110)", "r²SCAN+rVV10": 1.49, "HSE06-D3(BJ)": 1.55, "rev-vdW-DF2": 1.5, "RPBE": 1.6, "ωB97M-V": 1.73}, {"member": "bare InP(110)", "r²SCAN+rVV10": 1.46, "HSE06-D3(BJ)": 1.51, "rev-vdW-DF2": 1.48, "RPBE": 1.57, "ωB97M-V": 1.7}, {"member": "bare Ir(111)", "note": "No saddle was found.", "r²SCAN+rVV10": 0.0}, {"member": "bare MgO(100)", "note": "No stable product was found."}, {"member": "bare Mo(110)", "r²SCAN+rVV10": 0.04, "rev-vdW-DF2": 0.06, "RPBE": 0.06}, {"member": "bare Nb(110)", "note": "Only a later part of the step has a saddle."}, {"member": "bare Ni(111)", "r²SCAN+rVV10": 0.06, "rev-vdW-DF2": 0.07, "RPBE": 0.12}, {"member": "bare Pd(111)", "note": "Its own record lists a doubt.", "r²SCAN+rVV10": 0.04, "rev-vdW-DF2": 0.03, "RPBE": 0.09}, {"member": "bare Pt(111)", "note": "No saddle was found. Its own record lists a doubt.", "r²SCAN+rVV10": 0.0}, {"member": "bare Re(0001)", "r²SCAN+rVV10": 0.06, "rev-vdW-DF2": 0.08, "RPBE": 0.07}, {"member": "bare Rh(111)", "note": "Its own record lists a doubt.", "r²SCAN+rVV10": 0.01, "rev-vdW-DF2": 0.02, "RPBE": 0.02}, {"member": "bare Ru(0001)", "r²SCAN+rVV10": 0.02, "rev-vdW-DF2": 0.03, "RPBE": 0.03}, {"member": "bare RuO₂(110)", "note": "Its own record lists a doubt.", "r²SCAN+rVV10": 0.38, "RPBE": 0.4}, {"member": "bare Ti(0001)", "note": "A path with no barrier was found. The rise from the adsorbed complex is unknown."}, {"member": "bare TiN(100)", "note": "The program warned of one of its states in RPBE.", "r²SCAN+rVV10": 0.86, "rev-vdW-DF2": 0.89, "RPBE": 1.02}, {"member": "bare W(110)", "r²SCAN+rVV10": 0.04, "rev-vdW-DF2": 0.06, "RPBE": 0.05}, {"member": "bare cubic TaN(100), distorted", "note": "Its own record lists a doubt.", "r²SCAN+rVV10": 0.32, "rev-vdW-DF2": 0.38, "RPBE": 0.55}, {"member": "bare monoclinic WO₃(001)", "note": "Its own record lists a doubt.", "r²SCAN+rVV10": 1.0, "HSE06-D3(BJ)": 1.22, "rev-vdW-DF2": 1.02, "RPBE": 1.44, "ωB97M-V": 1.25}, {"member": "bare rutile TiO₂(110)", "note": "Its own record lists a doubt.", "r²SCAN+rVV10": 0.8, "HSE06-D3(BJ)": 0.8, "rev-vdW-DF2": 0.83, "RPBE": 1.07, "ωB97M-V": 0.97}, {"member": "bare α-Al₂O₃(0001)", "r²SCAN+rVV10": 0.72, "HSE06-D3(BJ)": 0.76, "rev-vdW-DF2": 0.71, "RPBE": 0.76, "ωB97M-V": 0.87}, {"member": "bare β-Ga₂O₃(010)", "note": "Its own record lists a doubt. ", "r²SCAN+rVV10": 0.05, "HSE06-D3(BJ)": 0.06, "rev-vdW-DF2": 0.06, "RPBE": 0.1, "ωB97M-V": 0.14}]}, {"quantity": "the saddle's energy from the gas, in eV", "methods_and_checks": [{"for": ["Mo(110), with half a layer of O in threefold hollows (2×1)", "Ru(0001), with a quarter layer of O in hcp hollows (2×2)", "W(110), with half a layer of O in threefold hollows (2×1)", "bare Ag(111)", "bare Al(111)", "bare Au(111)", "bare Cu(100)", "bare Cu(110)", "bare Cu(111)", "bare Ir(111)", "bare Mo(110)", "bare Nb(110)", "bare Pt(111)", "bare Re(0001)", "bare Rh(111)", "bare Ru(0001)", "bare TiN(100)", "bare W(110)", "bare cubic TaN(100), distorted"], "about": "Plane-wave PAW DFT on slabs in the DFT code, with no zero-point terms. A learned potential proposed the structures, r²SCAN+rVV10 converged them, and any other method is a single point on those. This sort of step missed our check against measurements. Against 10 barriers from the gas to the dissociation of H₂, CH₄ and NH₃ on elemental metals, derived from experiments, r²SCAN+rVV10 was off by 0.34 eV on average (55% of their mean size), and too low in 9. Of 24 differences over 0.3 eV between those cases, r²SCAN+rVV10 had the right sign in 24, and was off by 0.26 eV (35%) on average. Most of the references are for a rigid face, where ours relaxes. That of H₂ on Ru is on the way in from the gas, where ours is a later saddle. No precursor was checked. RPBE has no dispersion term, so can put a state that dispersion binds, as it does a large adsorbed molecule, far too high. The methods' agreement is therefore also counted without it."}, {"for": ["bare AlN(10-10)", "bare GaAs(110)", "bare GaN(10-10)", "bare Ge(100), with buckled dimers (p(2×2))", "bare InAs(110)", "bare InP(110)", "bare MgO(100)", "bare monoclinic WO₃(001)", "bare rutile TiO₂(110)", "bare α-Al₂O₃(0001)", "bare β-Ga₂O₃(010)"], "about": "Plane-wave PAW DFT on slabs in the DFT code, with no zero-point terms. A learned potential proposed the structures, r²SCAN+rVV10 converged them, and any other method is a single point on those. This sort of step missed our check against measurements. Against 2 measured activation energies of water's and methanol's sticking on Si(001), with zero-point terms added, r²SCAN+rVV10 was off by 0.45 eV on average (123% of their mean size), and too low in each. On the same structures the error was 0.27 eV (74%) in HSE06-D3(BJ), 0.33 eV (92%) in rev-vdW-DF2, 0.15 eV (40%) in RPBE. An apparent activation energy of sticking is only a rough measure of the saddle's energy from the gas. No precursor was checked. RPBE has no dispersion term, so can put a state that dispersion binds, as it does a large adsorbed molecule, far too high. The methods' agreement is therefore also counted without it."}, {"for": ["bare Co(0001)", "bare Ni(111)", "bare Pd(111)", "bare RuO₂(110)", "bare Ti(0001)"], "about": "Plane-wave PAW DFT on slabs in the DFT code, with no zero-point terms. A learned potential proposed the structures, r²SCAN+rVV10 converged them, and any other method is a single point on those. This sort of step missed our check against measurements. Against 10 barriers from the gas to the dissociation of H₂, CH₄ and NH₃ on elemental metals, derived from experiments, r²SCAN+rVV10 was off by 0.34 eV on average (55% of their mean size), and too low in 9. Of 24 differences over 0.3 eV between those cases, r²SCAN+rVV10 had the right sign in 24, and was off by 0.26 eV (35%) on average. Most of the references are for a rigid face, where ours relaxes. That of H₂ on Ru is on the way in from the gas, where ours is a later saddle. No precursor was checked. The methods' agreement is therefore also counted without them."}], "members": [{"member": "Mo(110), with half a layer of O in threefold hollows (2×1)", "r²SCAN+rVV10": -0.1, "rev-vdW-DF2": 0.01, "RPBE": 0.27}, {"member": "Ru(0001), with a quarter layer of O in hcp hollows (2×2)", "r²SCAN+rVV10": -0.61, "rev-vdW-DF2": -0.44, "RPBE": -0.13}, {"member": "W(110), with half a layer of O in threefold hollows (2×1)", "note": "Its own record lists a doubt.", "r²SCAN+rVV10": 0.0, "rev-vdW-DF2": 0.05, "RPBE": 0.25}, {"member": "bare Ag(111)", "r²SCAN+rVV10": 1.06, "rev-vdW-DF2": 1.17, "RPBE": 1.48}, {"member": "bare Al(111)", "r²SCAN+rVV10": 0.99, "rev-vdW-DF2": 1.02, "RPBE": 1.21}, {"member": "bare AlN(10-10)", "r²SCAN+rVV10": -0.26, "HSE06-D3(BJ)": -0.29, "rev-vdW-DF2": -0.2, "RPBE": -0.01, "ωB97M-V": -0.15}, {"member": "bare Au(111)", "r²SCAN+rVV10": 0.79, "rev-vdW-DF2": 0.91, "RPBE": 1.22}, {"member": "bare Co(0001)", "r²SCAN+rVV10": -0.27, "rev-vdW-DF2": -0.21, "RPBE": 0.06}, {"member": "bare Cu(100)", "r²SCAN+rVV10": 0.23, "rev-vdW-DF2": 0.44}, {"member": "bare Cu(110)", "r²SCAN+rVV10": 0.28, "rev-vdW-DF2": 0.5, "RPBE": 0.74}, {"member": "bare Cu(111)", "r²SCAN+rVV10": 0.33, "rev-vdW-DF2": 0.53, "RPBE": 0.79}, {"member": "bare GaAs(110)", "r²SCAN+rVV10": 1.2, "HSE06-D3(BJ)": 1.23, "rev-vdW-DF2": 1.28, "RPBE": 1.45, "ωB97M-V": 1.41}, {"member": "bare GaN(10-10)", "r²SCAN+rVV10": -0.08, "HSE06-D3(BJ)": -0.08, "rev-vdW-DF2": -0.02, "RPBE": 0.19, "ωB97M-V": 0.06}, {"member": "bare Ge(100), with buckled dimers (p(2×2))", "r²SCAN+rVV10": 0.51, "HSE06-D3(BJ)": 0.65, "rev-vdW-DF2": 0.63, "RPBE": 0.83}, {"member": "bare InAs(110)", "r²SCAN+rVV10": 1.41, "HSE06-D3(BJ)": 1.44, "rev-vdW-DF2": 1.45, "RPBE": 1.6, "ωB97M-V": 1.62}, {"member": "bare InP(110)", "r²SCAN+rVV10": 1.36, "HSE06-D3(BJ)": 1.39, "rev-vdW-DF2": 1.41, "RPBE": 1.57, "ωB97M-V": 1.58}, {"member": "bare Ir(111)", "note": "A path with no barrier was found."}, {"member": "bare MgO(100)", "note": "No stable product was found."}, {"member": "bare Mo(110)", "rev-vdW-DF2": -0.34, "RPBE": -0.14}, {"member": "bare Nb(110)", "note": "Only a later part of the step has a saddle."}, {"member": "bare Ni(111)", "r²SCAN+rVV10": -0.28, "rev-vdW-DF2": -0.17, "RPBE": 0.12}, {"member": "bare Pd(111)", "note": "Its own record lists a doubt.", "r²SCAN+rVV10": -0.32, "rev-vdW-DF2": -0.2, "RPBE": 0.09}, {"member": "bare Pt(111)", "note": "A path with no barrier was found."}, {"member": "bare Re(0001)", "r²SCAN+rVV10": -0.53, "rev-vdW-DF2": -0.33, "RPBE": -0.13}, {"member": "bare Rh(111)", "note": "Its own record lists a doubt.", "r²SCAN+rVV10": -0.63, "rev-vdW-DF2": -0.44, "RPBE": -0.19}, {"member": "bare Ru(0001)", "r²SCAN+rVV10": -0.66, "rev-vdW-DF2": -0.48, "RPBE": -0.24}, {"member": "bare RuO₂(110)", "note": "Its own record lists a doubt.", "r²SCAN+rVV10": -0.12, "rev-vdW-DF2": -0.16, "RPBE": 0.22}, {"member": "bare Ti(0001)", "note": "A path with no barrier was found."}, {"member": "bare TiN(100)", "rev-vdW-DF2": 0.78, "RPBE": 1.02}, {"member": "bare W(110)", "r²SCAN+rVV10": -0.53, "rev-vdW-DF2": -0.36, "RPBE": -0.17}, {"member": "bare cubic TaN(100), distorted", "note": "Its own record lists a doubt.", "r²SCAN+rVV10": 0.11, "rev-vdW-DF2": 0.28, "RPBE": 0.55}, {"member": "bare monoclinic WO₃(001)", "note": "Its own record lists a doubt.", "r²SCAN+rVV10": 0.82, "HSE06-D3(BJ)": 1.0, "rev-vdW-DF2": 0.89, "RPBE": 1.41, "ωB97M-V": 1.06}, {"member": "bare rutile TiO₂(110)", "note": "Its own record lists a doubt.", "r²SCAN+rVV10": 0.61, "HSE06-D3(BJ)": 0.59, "rev-vdW-DF2": 0.68, "RPBE": 1.07, "ωB97M-V": 0.77}, {"member": "bare α-Al₂O₃(0001)", "r²SCAN+rVV10": 0.49, "HSE06-D3(BJ)": 0.51, "rev-vdW-DF2": 0.53, "RPBE": 0.72, "ωB97M-V": 0.66}, {"member": "bare β-Ga₂O₃(010)", "note": "Its own record lists a doubt. ", "r²SCAN+rVV10": -0.21, "HSE06-D3(BJ)": -0.2, "rev-vdW-DF2": -0.12, "RPBE": 0.13, "ωB97M-V": -0.1}]}, {"quantity": "the adsorption energy, in eV", "methods_and_checks": [{"for": ["Mo(110), with half a layer of O in threefold hollows (2×1)", "Ru(0001), with a quarter layer of O in hcp hollows (2×2)", "W(110), with half a layer of O in threefold hollows (2×1)", "bare Ag(111)", "bare Al(111)", "bare Au(111)", "bare Cu(100)", "bare Cu(110)", "bare Cu(111)", "bare Ir(111)", "bare Mo(110)", "bare Nb(110)", "bare Pt(111)", "bare Re(0001)", "bare Rh(111)", "bare Ru(0001)", "bare TiN(100)", "bare W(110)", "bare cubic TaN(100), distorted"], "about": "Plane-wave PAW DFT on slabs in the DFT code, with no zero-point terms. A learned potential proposed the structures, r²SCAN+rVV10 converged them, and any other method is a single point on those. This sort of step missed our check against measurements. Against 10 barriers from the gas to the dissociation of H₂, CH₄ and NH₃ on elemental metals, derived from experiments, r²SCAN+rVV10 was off by 0.34 eV on average (55% of their mean size), and too low in 9. Of 24 differences over 0.3 eV between those cases, r²SCAN+rVV10 had the right sign in 24, and was off by 0.26 eV (35%) on average. Most of the references are for a rigid face, where ours relaxes. That of H₂ on Ru is on the way in from the gas, where ours is a later saddle. No precursor was checked. RPBE has no dispersion term, so can put a state that dispersion binds, as it does a large adsorbed molecule, far too high. The methods' agreement is therefore also counted without it."}, {"for": ["bare AlN(10-10)", "bare GaAs(110)", "bare GaN(10-10)", "bare Ge(100), with buckled dimers (p(2×2))", "bare InAs(110)", "bare InP(110)", "bare MgO(100)", "bare monoclinic WO₃(001)", "bare rutile TiO₂(110)", "bare α-Al₂O₃(0001)", "bare β-Ga₂O₃(010)"], "about": "Plane-wave PAW DFT on slabs in the DFT code, with no zero-point terms. A learned potential proposed the structures, r²SCAN+rVV10 converged them, and any other method is a single point on those. This sort of step missed our check against measurements. Against 2 measured activation energies of water's and methanol's sticking on Si(001), with zero-point terms added, r²SCAN+rVV10 was off by 0.45 eV on average (123% of their mean size), and too low in each. On the same structures the error was 0.27 eV (74%) in HSE06-D3(BJ), 0.33 eV (92%) in rev-vdW-DF2, 0.15 eV (40%) in RPBE. An apparent activation energy of sticking is only a rough measure of the saddle's energy from the gas. No precursor was checked. RPBE has no dispersion term, so can put a state that dispersion binds, as it does a large adsorbed molecule, far too high. The methods' agreement is therefore also counted without it."}, {"for": ["bare Co(0001)", "bare Ni(111)", "bare Pd(111)", "bare RuO₂(110)", "bare Ti(0001)"], "about": "Plane-wave PAW DFT on slabs in the DFT code, with no zero-point terms. A learned potential proposed the structures, r²SCAN+rVV10 converged them, and any other method is a single point on those. This sort of step missed our check against measurements. Against 10 barriers from the gas to the dissociation of H₂, CH₄ and NH₃ on elemental metals, derived from experiments, r²SCAN+rVV10 was off by 0.34 eV on average (55% of their mean size), and too low in 9. Of 24 differences over 0.3 eV between those cases, r²SCAN+rVV10 had the right sign in 24, and was off by 0.26 eV (35%) on average. Most of the references are for a rigid face, where ours relaxes. That of H₂ on Ru is on the way in from the gas, where ours is a later saddle. No precursor was checked. The methods' agreement is therefore also counted without them."}], "members": [{"member": "Mo(110), with half a layer of O in threefold hollows (2×1)", "r²SCAN+rVV10": -0.11, "rev-vdW-DF2": -0.03, "RPBE": 0.23}, {"member": "Ru(0001), with a quarter layer of O in hcp hollows (2×2)", "r²SCAN+rVV10": -0.7, "rev-vdW-DF2": -0.54, "RPBE": -0.25}, {"member": "W(110), with half a layer of O in threefold hollows (2×1)", "note": "Its own record lists a doubt.", "r²SCAN+rVV10": -0.06, "rev-vdW-DF2": -0.05, "RPBE": 0.03}, {"member": "bare Ag(111)", "r²SCAN+rVV10": -0.04, "rev-vdW-DF2": -0.02, "RPBE": 0.04}, {"member": "bare Al(111)", "r²SCAN+rVV10": -0.03, "rev-vdW-DF2": -0.04, "RPBE": 0.01}, {"member": "bare AlN(10-10)", "r²SCAN+rVV10": -0.28, "HSE06-D3(BJ)": -0.32, "rev-vdW-DF2": -0.22, "RPBE": -0.06, "ωB97M-V": -0.27}, {"member": "bare Au(111)", "r²SCAN+rVV10": -0.05, "rev-vdW-DF2": -0.04, "RPBE": 0.04}, {"member": "bare Co(0001)", "r²SCAN+rVV10": -0.33, "rev-vdW-DF2": -0.27, "RPBE": -0.02}, {"member": "bare Cu(100)", "r²SCAN+rVV10": -0.08, "rev-vdW-DF2": 0.05, "RPBE": 0.26}, {"member": "bare Cu(110)", "r²SCAN+rVV10": -0.17, "rev-vdW-DF2": -0.02, "RPBE": 0.19}, {"member": "bare Cu(111)", "r²SCAN+rVV10": -0.04, "rev-vdW-DF2": -0.03, "RPBE": 0.03}, {"member": "bare GaAs(110)", "r²SCAN+rVV10": -0.08, "HSE06-D3(BJ)": -0.11, "rev-vdW-DF2": -0.05, "RPBE": 0.07, "ωB97M-V": -0.12}, {"member": "bare GaN(10-10)", "r²SCAN+rVV10": -0.18, "HSE06-D3(BJ)": -0.2, "rev-vdW-DF2": -0.12, "RPBE": 0.03, "ωB97M-V": -0.19}, {"member": "bare Ge(100), with buckled dimers (p(2×2))", "r²SCAN+rVV10": -0.06, "HSE06-D3(BJ)": -0.1, "rev-vdW-DF2": -0.05, "RPBE": 0.03}, {"member": "bare InAs(110)", "r²SCAN+rVV10": -0.08, "HSE06-D3(BJ)": -0.11, "rev-vdW-DF2": -0.06, "RPBE": 0.05, "ωB97M-V": -0.11}, {"member": "bare InP(110)", "r²SCAN+rVV10": -0.1, "HSE06-D3(BJ)": -0.12, "rev-vdW-DF2": -0.07, "RPBE": 0.05, "ωB97M-V": -0.12}, {"member": "bare Ir(111)", "r²SCAN+rVV10": -0.05, "rev-vdW-DF2": -0.04, "RPBE": 0.03}, {"member": "bare MgO(100)", "r²SCAN+rVV10": -0.08, "HSE06-D3(BJ)": -0.11, "rev-vdW-DF2": -0.05, "RPBE": 0.05, "ωB97M-V": -0.09}, {"member": "bare Mo(110)", "r²SCAN+rVV10": -0.5, "rev-vdW-DF2": -0.4, "RPBE": -0.2}, {"member": "bare Nb(110)", "note": "Its value was withheld."}, {"member": "bare Ni(111)", "r²SCAN+rVV10": -0.34, "rev-vdW-DF2": -0.24, "RPBE": 0.03}, {"member": "bare Pd(111)", "note": "Its own record lists a doubt.", "r²SCAN+rVV10": -0.36, "rev-vdW-DF2": -0.24, "RPBE": 0.04}, {"member": "bare Pt(111)", "note": "Its own record lists a doubt.", "r²SCAN+rVV10": -0.07, "rev-vdW-DF2": -0.04, "RPBE": 0.08}, {"member": "bare Re(0001)", "r²SCAN+rVV10": -0.59, "rev-vdW-DF2": -0.41, "RPBE": -0.2}, {"member": "bare Rh(111)", "note": "Its own record lists a doubt.", "r²SCAN+rVV10": -0.64, "RPBE": -0.21}, {"member": "bare Ru(0001)", "r²SCAN+rVV10": -0.68, "rev-vdW-DF2": -0.51, "RPBE": -0.27}, {"member": "bare RuO₂(110)", "note": "Its own record lists a doubt.", "r²SCAN+rVV10": -0.5, "rev-vdW-DF2": -0.5, "RPBE": -0.17}, {"member": "bare Ti(0001)", "note": "Its own record lists a doubt. The program warned of one of its states in rev-vdW-DF2.", "r²SCAN+rVV10": -0.17, "rev-vdW-DF2": -0.26, "RPBE": -0.03}, {"member": "bare TiN(100)", "note": "The program warned of one of its states in RPBE.", "r²SCAN+rVV10": -0.17, "rev-vdW-DF2": -0.12, "RPBE": 0.08}, {"member": "bare W(110)", "r²SCAN+rVV10": -0.57, "rev-vdW-DF2": -0.42, "RPBE": -0.23}, {"member": "bare cubic TaN(100), distorted", "note": "Its own record lists a doubt.", "r²SCAN+rVV10": -0.2, "rev-vdW-DF2": -0.1, "RPBE": 0.17}, {"member": "bare monoclinic WO₃(001)", "note": "Its own record lists a doubt.", "r²SCAN+rVV10": -0.19, "HSE06-D3(BJ)": -0.18, "rev-vdW-DF2": -0.13, "RPBE": 0.09, "ωB97M-V": -0.19}, {"member": "bare rutile TiO₂(110)", "note": "Its own record lists a doubt.", "r²SCAN+rVV10": -0.2, "HSE06-D3(BJ)": -0.21, "rev-vdW-DF2": -0.15, "RPBE": 0.07, "ωB97M-V": -0.2}, {"member": "bare α-Al₂O₃(0001)", "r²SCAN+rVV10": -0.23, "HSE06-D3(BJ)": -0.25, "rev-vdW-DF2": -0.17, "RPBE": -0.04, "ωB97M-V": -0.21}, {"member": "bare β-Ga₂O₃(010)", "note": "Its own record lists a doubt. ", "r²SCAN+rVV10": -0.26, "HSE06-D3(BJ)": -0.25, "rev-vdW-DF2": -0.18, "RPBE": 0.03, "ωB97M-V": -0.24}]}, {"quantity": "the reaction energy, in eV", "methods_and_checks": [{"for": ["Mo(110), with half a layer of O in threefold hollows (2×1)", "Ru(0001), with a quarter layer of O in hcp hollows (2×2)", "W(110), with half a layer of O in threefold hollows (2×1)", "bare Ag(111)", "bare Al(111)", "bare Au(111)", "bare Cu(100)", "bare Cu(110)", "bare Cu(111)", "bare Ir(111)", "bare Mo(110)", "bare Nb(110)", "bare Pt(111)", "bare Re(0001)", "bare Rh(111)", "bare Ru(0001)", "bare TiN(100)", "bare W(110)", "bare cubic TaN(100), distorted"], "about": "Plane-wave PAW DFT on slabs in the DFT code, with no zero-point terms. A learned potential proposed the structures, r²SCAN+rVV10 converged them, and any other method is a single point on those. This sort of step missed our check against measurements. Against 10 barriers from the gas to the dissociation of H₂, CH₄ and NH₃ on elemental metals, derived from experiments, r²SCAN+rVV10 was off by 0.34 eV on average (55% of their mean size), and too low in 9. Of 24 differences over 0.3 eV between those cases, r²SCAN+rVV10 had the right sign in 24, and was off by 0.26 eV (35%) on average. Most of the references are for a rigid face, where ours relaxes. That of H₂ on Ru is on the way in from the gas, where ours is a later saddle. No precursor was checked. RPBE has no dispersion term, so can put a state that dispersion binds, as it does a large adsorbed molecule, far too high. The methods' agreement is therefore also counted without it."}, {"for": ["bare AlN(10-10)", "bare GaAs(110)", "bare GaN(10-10)", "bare Ge(100), with buckled dimers (p(2×2))", "bare InAs(110)", "bare InP(110)", "bare monoclinic WO₃(001)", "bare rutile TiO₂(110)", "bare α-Al₂O₃(0001)", "bare β-Ga₂O₃(010)"], "about": "Plane-wave PAW DFT on slabs in the DFT code, with no zero-point terms. A learned potential proposed the structures, r²SCAN+rVV10 converged them, and any other method is a single point on those. This sort of step missed our check against measurements. Against 2 measured activation energies of water's and methanol's sticking on Si(001), with zero-point terms added, r²SCAN+rVV10 was off by 0.45 eV on average (123% of their mean size), and too low in each. On the same structures the error was 0.27 eV (74%) in HSE06-D3(BJ), 0.33 eV (92%) in rev-vdW-DF2, 0.15 eV (40%) in RPBE. An apparent activation energy of sticking is only a rough measure of the saddle's energy from the gas. No precursor was checked. RPBE has no dispersion term, so can put a state that dispersion binds, as it does a large adsorbed molecule, far too high. The methods' agreement is therefore also counted without it."}, {"for": ["bare Co(0001)", "bare Ni(111)", "bare Pd(111)", "bare RuO₂(110)", "bare Ti(0001)"], "about": "Plane-wave PAW DFT on slabs in the DFT code, with no zero-point terms. A learned potential proposed the structures, r²SCAN+rVV10 converged them, and any other method is a single point on those. This sort of step missed our check against measurements. Against 10 barriers from the gas to the dissociation of H₂, CH₄ and NH₃ on elemental metals, derived from experiments, r²SCAN+rVV10 was off by 0.34 eV on average (55% of their mean size), and too low in 9. Of 24 differences over 0.3 eV between those cases, r²SCAN+rVV10 had the right sign in 24, and was off by 0.26 eV (35%) on average. Most of the references are for a rigid face, where ours relaxes. That of H₂ on Ru is on the way in from the gas, where ours is a later saddle. No precursor was checked. The methods' agreement is therefore also counted without them."}], "members": [{"member": "Mo(110), with half a layer of O in threefold hollows (2×1)", "r²SCAN+rVV10": -0.94, "rev-vdW-DF2": -0.77, "RPBE": -0.47}, {"member": "Ru(0001), with a quarter layer of O in hcp hollows (2×2)", "r²SCAN+rVV10": -0.87, "RPBE": -0.37}, {"member": "W(110), with half a layer of O in threefold hollows (2×1)", "note": "Its own record lists a doubt.", "r²SCAN+rVV10": -1.1, "rev-vdW-DF2": -0.89, "RPBE": -0.63}, {"member": "bare Ag(111)", "r²SCAN+rVV10": 0.18, "rev-vdW-DF2": 0.38, "RPBE": 0.66}, {"member": "bare Al(111)", "r²SCAN+rVV10": 0.42, "rev-vdW-DF2": 0.43, "RPBE": 0.67}, {"member": "bare AlN(10-10)", "r²SCAN+rVV10": -1.7, "HSE06-D3(BJ)": -1.81, "rev-vdW-DF2": -1.56, "RPBE": -1.41, "ωB97M-V": -1.75}, {"member": "bare Au(111)", "r²SCAN+rVV10": 0.15, "rev-vdW-DF2": 0.34, "RPBE": 0.63}, {"member": "bare Co(0001)", "r²SCAN+rVV10": -1.28, "rev-vdW-DF2": -0.98, "RPBE": -0.71}, {"member": "bare Cu(100)", "r²SCAN+rVV10": -0.64, "rev-vdW-DF2": -0.31, "RPBE": -0.1}, {"member": "bare Cu(110)", "r²SCAN+rVV10": -0.62, "rev-vdW-DF2": -0.31, "RPBE": -0.08}, {"member": "bare Cu(111)", "r²SCAN+rVV10": -0.73, "rev-vdW-DF2": -0.42, "RPBE": -0.17}, {"member": "bare GaAs(110)", "r²SCAN+rVV10": -0.17, "HSE06-D3(BJ)": -0.22, "rev-vdW-DF2": 0.0, "RPBE": 0.18, "ωB97M-V": -0.23}, {"member": "bare GaN(10-10)", "r²SCAN+rVV10": -1.93, "HSE06-D3(BJ)": -2.01, "rev-vdW-DF2": -1.75, "RPBE": -1.58, "ωB97M-V": -2.01}, {"member": "bare Ge(100), with buckled dimers (p(2×2))", "r²SCAN+rVV10": -1.25, "HSE06-D3(BJ)": -1.21, "rev-vdW-DF2": -0.83}, {"member": "bare InAs(110)", "r²SCAN+rVV10": 0.07, "HSE06-D3(BJ)": 0.01, "rev-vdW-DF2": 0.21, "RPBE": 0.36, "ωB97M-V": -0.04}, {"member": "bare InP(110)", "r²SCAN+rVV10": -0.28, "rev-vdW-DF2": -0.17, "RPBE": -0.01, "ωB97M-V": -0.38}, {"member": "bare Ir(111)", "r²SCAN+rVV10": -1.07, "rev-vdW-DF2": -0.85, "RPBE": -0.6}, {"member": "bare Mo(110)", "r²SCAN+rVV10": -1.63, "rev-vdW-DF2": -1.41, "RPBE": -1.16}, {"member": "bare Nb(110)", "note": "Its own record lists a doubt.", "r²SCAN+rVV10": -2.11, "rev-vdW-DF2": -1.8, "RPBE": -1.56}, {"member": "bare Ni(111)", "r²SCAN+rVV10": -1.2, "rev-vdW-DF2": -1.06, "RPBE": -0.74}, {"member": "bare Pd(111)", "note": "Its own record lists a doubt.", "r²SCAN+rVV10": -1.27, "rev-vdW-DF2": -1.12, "RPBE": -0.8}, {"member": "bare Pt(111)", "note": "Its own record lists a doubt.", "r²SCAN+rVV10": -1.14, "rev-vdW-DF2": -0.86, "RPBE": -0.6}, {"member": "bare Re(0001)", "r²SCAN+rVV10": -1.71, "rev-vdW-DF2": -1.41, "RPBE": -1.18}, {"member": "bare Rh(111)", "note": "Its own record lists a doubt.", "r²SCAN+rVV10": -1.24, "rev-vdW-DF2": -1.01}, {"member": "bare Ru(0001)", "r²SCAN+rVV10": -1.43, "rev-vdW-DF2": -1.22, "RPBE": -0.93}, {"member": "bare RuO₂(110)", "r²SCAN+rVV10": -2.3, "rev-vdW-DF2": -1.87, "RPBE": -1.6}, {"member": "bare Ti(0001)", "note": "Its own record lists a doubt. The program warned of one of its states in rev-vdW-DF2.", "r²SCAN+rVV10": -2.43, "rev-vdW-DF2": -2.18, "RPBE": -1.97}, {"member": "bare TiN(100)", "rev-vdW-DF2": 0.64, "RPBE": 0.8}, {"member": "bare W(110)", "r²SCAN+rVV10": -1.75, "rev-vdW-DF2": -1.44, "RPBE": -1.22}, {"member": "bare cubic TaN(100), distorted", "note": "Its own record lists a doubt.", "r²SCAN+rVV10": -1.17, "rev-vdW-DF2": -0.91, "RPBE": -0.73}, {"member": "bare monoclinic WO₃(001)", "note": "Its own record lists a doubt. The program warned of one of its states in HSE06-D3(BJ).", "HSE06-D3(BJ)": -0.44, "rev-vdW-DF2": -0.41, "RPBE": 0.16}, {"member": "bare rutile TiO₂(110)", "note": "Its own record lists a doubt. The program warned of one of its states in HSE06-D3(BJ), rev-vdW-DF2 and RPBE.", "HSE06-D3(BJ)": -0.04, "rev-vdW-DF2": -0.42, "RPBE": -0.05}, {"member": "bare α-Al₂O₃(0001)", "r²SCAN+rVV10": -0.49, "HSE06-D3(BJ)": -0.57, "rev-vdW-DF2": -0.42, "RPBE": -0.31, "ωB97M-V": -0.5}, {"member": "bare β-Ga₂O₃(010)", "note": "Its own record lists a doubt. ", "r²SCAN+rVV10": -1.58, "HSE06-D3(BJ)": -1.64, "rev-vdW-DF2": -1.41, "RPBE": -1.17, "ωB97M-V": -1.66}]}]}